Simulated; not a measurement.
{"formula": "Mg2CuGa2", "space_group": "C2/m", "property": "orbital make-up of the electronic states", "method": {"name": "r²SCAN, with Löwdin's projections of the states", "program": "our DFT code", "known_error": "In our tests on 61 crystals, our DFT code and VASP agreed within 0.05 eV on a centre and 1 point on a share nine times in ten, but another choice of orbitals often changes a share by 10 to 60% of itself, and typically moves a centre by 0.1 eV, or by 0.3 for an early metal's d and 0.7 for a metal's p."}, "notes": ["Our DFT code projects the states on free atoms' orbitals, made orthogonal by Löwdin's method, and our own script averages over energy, so counts and shares are approximate.", "A shell's centre is the mean energy of the middle 80% of its filled states, over all its element's atoms, and its marks are the means around their 10% and 90% points. Its count includes its share of the bonds, so a formally empty shell has one too.", "Energies are from the Fermi level, and states are counted down to −12 eV, or −17 for Ga 4s and Ga 4p. A shell may have gaps between its marks, so its centre is a mean and needn't be a level. Weight in a distant band can pull a mark far out, and the centre too.", "Densities of states are of both spins, and are converged to about 5%, except beside narrow peaks and in dips. Those at the Fermi level are averaged over about 0.1 eV, so beside a steep edge they take in its tail.", "The rest of the states lies in shells that aren't named, such as most elements' outer s, or in no orbital, as between the atoms. Most metals' empty p shells aren't projected on, so their neighbours' counts and shares take in part of that weight."], "structure": {"cell": {"a": 9.713, "b": 4.171, "c": 9.633, "beta": 116.02}, "sites": [["Mg", "4i", 0.0065, 0, 0.3304], ["Mg", "4i", 0.1832, 0, 0.1047], ["Cu", "4i", 0.2801, 0, 0.6574], ["Ga", "4i", 0.3514, 0, 0.4329], ["Ga", "4i", 0.4737, 0, 0.1173]], "relaxed_in": "r²SCAN", "starting_structure": "a calculated one from the Alexandria database"}, "values": {"filled_shells": {"Cu 3d": {"electrons_per_atom": 9.7, "centre_eV": -3.64, "lower_mark_eV": -4.3, "upper_mark_eV": -2.8}, "Ga 4s": {"electrons_per_atom": 1.5, "centre_eV": -6.49, "lower_mark_eV": -9.2, "upper_mark_eV": -1.9}, "Ga 4p": {"electrons_per_atom": 3.0, "centre_eV": -2.94, "lower_mark_eV": -6.7, "upper_mark_eV": -0.6}}, "states_at_the_fermi_level_per_eV_per_atom": 0.33, "mean_states_per_eV_per_atom_in_ranges_from_the_fermi_level": {"−1.5 to 0 eV": 0.35, "−0.3 to 0 eV": 0.33, "0 to 0.3 eV": 0.32, "0 to 1.5 eV": 0.28}, "shares_at_the_fermi_level_percent": {"Ga 4p": 66, "Ga 4s": 7, "Cu 3d": 6, "the rest": 21}, "states_at_the_fermi_level_per_eV_per_atom_of_its_element": {"Cu 3d": 0.093, "Ga 4s": 0.061, "Ga 4p": 0.55}}, "ground_state": {"method": "r²SCAN", "program": "our DFT code", "energy_above_hull_meV_per_atom": 39, "magnetic_order": "none"}, "notes_on_the_results": {"notes": ["Within 1.5 eV of the Fermi level the density of states, per eV and atom and averaged over about 0.1 eV, is highest (0.41) at −1.45 eV. Within 1.5 eV of the Fermi level it is lowest (0.25) at +0.85 eV."]}, "run_times": {"this_property": ["Our DFT code, r²SCAN single point with density of states (10 atoms, 10×10×10 k-mesh, 18×18×18 k-mesh for the density of states): 93 s on 16 vCPUs (AMD EPYC)."]}}